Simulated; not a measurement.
{"material": "amorphous SiO₂/largely crystalline HfO₂ with an oxide layer of 75% Nd and 25% Mo", "family": "dipole layers between amorphous silica and largely crystalline hafnia", "design": {"dopant": "Nd", "codopant": "Mo", "share": 25}, "added_cations_1e14_per_cm2": {"Mo": 1.81, "Nd": 5.44}, "method": "Learned potentials made this structure. NEP89 quenched the two films, and PET-MAD relaxed them, and then, with every mass set to 25 u, melted the middle of the stack at 5000 K, held it at 3200 K for 4.5 ps, cooled it to 1400 K in 9 ps and then to 100 K, and relaxed it. r²SCAN in our DFT code at 500 eV (PAW, Γ point, dipole correction) then relaxed it for up to 12 steps, towards 0.12 eV/Å. Atoms tagged 0 stayed where the potentials put them, and those tagged 2 moved as one body. The undoped stacks' and crystalline oxides' values were calculated beforehand in our DFT code, with the same PAW files. A threshold shift is the vacuum step of a blank, which is the same stack with a layer of HfO₂, less this stack's. The learned potential is poor for open 4f shells, so it melted La in place of Nd, and only the DFT relaxation tells the two apart. There Nd is trivalent, with its 4f electrons held in the core, so their levels are left out of the gap.", "check_against_measurements": "This method missed its check: for six elements, differences between mean shifts were 0.32 V off, where 0.25 was allowed and predicting no change gives 0.44. That supports a large change's direction, and not its size. The other quantities are unchecked. No measured shift was compared for Mo. No measured shift was compared for Nd.", "limits": "There is no silicon channel, gate metal or fixed charge, and the layer was put at the interface by hand. The potentials have no explicit long-range electrostatics. PET-MAD's energies favour large dipoles more than r²SCAN's do, so it probably exaggerates differences between layers. The slab's free faces can set its gap. The melt's height is fixed by an assumed volume for each oxide, which the added thickness mostly repeats.", "note": "This is one small glass. Its step scatters from glass to glass by 0.6 to 1.2 V, depending on the layer, so only the mean of many is a prediction. A state's shares are as our DFT code divides it among the atoms, and another division would give other shares.", "caution": "Some of these results are doubtful; see the notes after them.", "zero_of_the_shifts": "The blank only adds HfO₂ to HfO₂, which should shift nothing, yet its vacuum step lies 0.26 ± 0.05 V from that of the stack with no layer, for an unknown cause. So the zero of these shifts is unsure by about that much, and those from the blank were mostly more negative than the measured ones.", "threshold_shift_of_all_cells_V": {"mean": -0.444, "standard_error": 0.076, "cells": 126, "mean_from_the_stack_with_no_layer": -0.181}, "r2SCAN": {"vacuum_step_hafnia_less_silica_eV": -2.476, "slab_gap_eV": 2.452, "highest_filled_state_shares": {"O": 0.95, "Si": 0.03, "Hf": 0.0, "Nd": 0.02, "Mo": 0.0}, "lowest_empty_state_shares": {"O": 0.41, "Si": 0.0, "Hf": 0.03, "Nd": 0.02, "Mo": 0.54}, "threshold_shift_V": 0.553, "largest_force_left_eV_per_angstrom": 0.091, "dopants": {"Mo": {"effective_coordination_number": 3.94, "oxygen_bond_angstrom": 1.762, "share_of_its_oxygens_on_Si": 0.12, "share_of_its_oxygens_on_Hf": 0.38}, "Nd": {"effective_coordination_number": 5.44, "oxygen_bond_angstrom": 2.399, "share_of_its_oxygens_on_Si": 0.44, "share_of_its_oxygens_on_Hf": 0.52}}, "Si_O_Si_bridges": 39, "oxygens_on_one_Si": 18, "O_O_bonds": 0}, "structure_from_the_learned_potentials": {"cell_angstrom": [10.5, 10.5, 30.0], "elements": "O O O O O Si O Si O O O O Si O Si O Si O Si O O O O Si O Si Si Si O Si O O O Si O Si Si O Si Si O O Si O O Si O Si O O O O O O O Si Si O O O O Si O O O O O O Si O O Si O O O O Hf O Hf Hf Hf Hf O O O O O O O Hf O O O O O O Hf O Hf Hf O O O O O O Hf O O O O Hf O Hf O O O Hf O Hf O O O O Hf O O O O O Hf Hf Hf O O Hf Hf O O Hf O Hf Hf Hf O Nd Nd O Mo O Mo O Nd O O Nd O O O Nd O O Nd O O O O", "tags": "11101000101010011001111111101001000111111101001000110011101000000100001011211122222121222121112122121111212211212121222222112212221211111211211211111111111111111111111", "positions_angstrom": [[5.264, 9.775, 10.625], [2.444, 7.747, 9.99], [0.211, 3.702, 14.46], [7.817, 4.798, 8.104], [9.489, 3.174, 12.039], [1.522, 1.25, 6.353], [5.402, 3.393, 7.847], [4.64, 0.647, 6.484], [6.703, 7.958, 11.941], [2.52, 8.545, 5.533], [3.285, 3.201, 14.462], [1.077, 5.396, 6.833], [4.512, 0.312, 9.573], [9.558, 6.74, 8.065], [8.636, 4.002, 6.947], [8.043, 9.58, 10.268], [0.555, 5.132, 13.708], [3.071, 0.876, 6.239], [10.462, 2.067, 8.706], [8.241, 1.388, 14.229], [4.122, 7.861, 19.163], [7.652, 6.937, 9.722], [5.705, 3.653, 11.701], [10.351, 4.034, 11.001], [7.121, 1.456, 11.169], [10.086, 8.766, 17.375], [5.636, 2.019, 11.574], [1.106, 8.886, 6.25], [9.154, 7.654, 11.814], [4.436, 5.568, 5.852], [0.708, 10.421, 5.79], [0.576, 3.03, 9.924], [4.964, 9.688, 5.85], [10.241, 6.297, 6.645], [1.336, 2.779, 5.747], [5.534, 9.143, 12.131], [4.288, 4.428, 11.393], [6.411, 10.188, 13.057], [3.064, 2.407, 13.055], [8.491, 0.59, 10.731], [3.056, 3.468, 11.828], [9.447, 5.061, 10.16], [2.011, 4.146, 6.38], [9.28, 1.186, 9.418], [1.316, 8.785, 7.877], [4.153, 4.334, 8.331], [0.356, 0.914, 15.183], [5.995, 3.208, 6.322], [0.04, 7.7, 5.867], [4.352, 5.691, 7.472], [4.105, 4.745, 9.846], [0.732, 5.006, 12.032], [7.597, 3.036, 6.216], [9.241, 5.176, 5.978], [3.011, 10.243, 9.405], [7.383, 0.028, 14.335], [7.95, 8.07, 10.832], [9.753, 3.099, 7.688], [1.203, 9.117, 13.53], [5.626, 4.54, 5.457], [3.855, 8.33, 7.772], [4.02, 8.399, 6.142], [4.667, 7.1, 5.406], [5.421, 1.825, 5.718], [1.115, 1.322, 7.898], [4.639, 1.734, 10.321], [2.792, 3.655, 7.733], [5.012, 0.698, 8.068], [2.661, 8.774, 8.794], [3.067, 4.83, 5.338], [4.241, 5.784, 12.233], [8.626, 5.834, 9.033], [4.042, 0.11, 18.874], [5.756, 5.534, 21.055], [2.26, 1.968, 24.661], [5.822, 3.887, 15.391], [3.747, 9.388, 20.575], [7.346, 8.202, 19.107], [7.51, 8.365, 24.234], [2.258, 5.779, 23.139], [0.51, 8.366, 24.237], [0.51, 3.115, 24.236], [7.51, 6.892, 22.846], [2.314, 0.327, 20.958], [0.509, 9.617, 22.652], [1.707, 1.532, 13.04], [0.51, 1.644, 22.846], [5.761, 7.22, 24.66], [0.51, 4.367, 22.654], [9.076, 6.844, 19.214], [9.258, 9.659, 24.608], [9.075, 7.48, 17.073], [2.278, 5.042, 20.842], [9.267, 8.224, 20.786], [9.259, 1.968, 24.66], [7.64, 5.34, 18.772], [4.01, 8.365, 24.237], [7.509, 1.643, 22.846], [5.602, 1.473, 19.375], [5.759, 5.779, 23.138], [2.308, 6.154, 17.362], [4.873, 6.999, 16.599], [2.586, 2.154, 17.142], [5.991, 2.403, 17.687], [2.259, 7.219, 24.662], [7.501, 0.697, 19.211], [5.759, 0.53, 23.136], [9.26, 7.218, 24.662], [5.717, 10.39, 20.933], [10.492, 5.353, 18.752], [4.008, 4.365, 22.655], [9.442, 1.408, 18.867], [7.509, 9.616, 22.65], [8.359, 7.38, 13.665], [4.008, 9.615, 22.653], [6.017, 2.994, 20.6], [2.257, 9.66, 24.61], [2.259, 0.53, 23.137], [0.51, 6.893, 22.847], [9.26, 0.53, 23.135], [5.759, 1.969, 24.661], [5.759, 4.411, 24.612], [9.367, 0.288, 20.922], [9.202, 5.575, 20.997], [7.509, 3.115, 24.237], [4.01, 1.643, 22.847], [3.728, 2.529, 19.844], [4.009, 6.892, 22.85], [7.507, 4.366, 22.653], [2.256, 4.41, 24.613], [7.489, 4.36, 20.542], [9.26, 5.779, 23.138], [7.693, 9.595, 20.519], [0.666, 0.226, 18.951], [3.11, 10.366, 15.287], [2.352, 1.372, 18.951], [4.168, 4.308, 20.599], [9.259, 4.408, 24.61], [9.132, 10.057, 17.525], [10.075, 1.815, 13.344], [5.76, 9.661, 24.61], [0.345, 4.323, 20.381], [0.515, 9.328, 20.528], [4.01, 3.114, 24.238], [0.833, 8.894, 16.32], [2.341, 7.368, 12.127], [4.614, 5.555, 14.495], [0.209, 8.178, 18.768], [1.434, 10.029, 14.984], [4.471, 5.021, 18.651], [3.868, 6.551, 17.99], [4.232, 8.54, 12.802], [0.996, 3.773, 16.772], [1.944, 5.82, 14.176], [9.793, 6.113, 14.094], [6.968, 8.525, 16.745], [9.021, 3.053, 20.165], [6.402, 0.038, 15.647], [4.605, 1.627, 12.876], [7.511, 3.98, 16.786], [2.157, 8.266, 20.805], [6.848, 6.707, 14.726], [4.667, 1.815, 15.764], [0.912, 2.794, 19.221], [9.412, 2.656, 17.306], [8.326, 9.166, 14.584], [9.502, 0.478, 11.979]]}, "structure_after_r2SCAN": {"cell_angstrom": [10.5, 10.5, 30.0], "elements": "O O O O O Si O Si O O O O Si O Si O Si O Si O O O O Si O Si Si Si O Si O O O Si O Si Si O Si Si O O Si O O Si O Si O O O O O O O Si Si O O O O Si O O O O O O Si O O Si O O O O Hf O Hf Hf Hf Hf O O O O O O O Hf O O O O O O Hf O Hf Hf O O O O O O Hf O O O O Hf O Hf O O O Hf O Hf O O O O Hf O O O O O Hf Hf Hf O O Hf Hf O O Hf O Hf Hf Hf O Nd Nd O Mo O Mo O Nd O O Nd O O O Nd O O Nd O O O O", "tags": "11101000101010011001111111101001000111111101001000110011101000000100001011211122222121222121112122121111212211212121222222112212221211111211211211111111111111111111111", "positions_angstrom": [[5.36, 9.83, 10.62], [2.49, 7.729, 9.98], [0.424, 3.631, 14.389], [7.817, 4.798, 8.104], [9.552, 3.14, 12.056], [1.522, 1.25, 6.353], [5.402, 3.393, 7.847], [4.64, 0.647, 6.484], [6.821, 7.984, 11.89], [2.52, 8.545, 5.533], [3.272, 2.887, 14.597], [1.077, 5.396, 6.833], [4.532, 0.318, 9.572], [9.558, 6.74, 8.065], [8.636, 4.002, 6.947], [8.089, 9.574, 10.184], [0.827, 5.057, 13.618], [3.071, 0.876, 6.239], [10.462, 2.067, 8.706], [8.463, 1.229, 14.377], [4.514, 7.073, 18.984], [7.605, 6.928, 9.657], [5.85, 3.629, 11.669], [10.375, 4.02, 10.982], [7.18, 1.434, 11.13], [10.424, 8.176, 17.084], [5.71, 2.001, 11.528], [1.106, 8.886, 6.25], [9.261, 7.592, 11.6], [4.436, 5.568, 5.852], [0.708, 10.421, 5.79], [0.589, 3.018, 9.91], [4.964, 9.688, 5.85], [10.241, 6.297, 6.645], [1.336, 2.779, 5.747], [5.683, 9.178, 12.108], [4.471, 4.469, 11.382], [6.602, 10.197, 13.052], [3.159, 2.365, 13.056], [8.528, 0.563, 10.69], [3.266, 3.604, 12.029], [9.417, 5.044, 10.184], [2.011, 4.146, 6.38], [9.293, 1.182, 9.399], [1.316, 8.785, 7.877], [4.153, 4.334, 8.331], [0.696, 0.736, 15.024], [5.995, 3.208, 6.322], [0.04, 7.7, 5.867], [4.352, 5.691, 7.472], [4.119, 4.714, 9.858], [0.868, 4.918, 11.943], [7.597, 3.036, 6.216], [9.241, 5.176, 5.978], [3.037, 10.235, 9.429], [7.635, -0.178, 14.329], [7.998, 8.065, 10.724], [9.753, 3.099, 7.688], [1.365, 9.019, 13.236], [5.626, 4.54, 5.457], [3.855, 8.33, 7.772], [4.02, 8.399, 6.142], [4.667, 7.1, 5.406], [5.421, 1.825, 5.718], [1.115, 1.322, 7.898], [4.655, 1.752, 10.318], [2.792, 3.655, 7.733], [5.012, 0.698, 8.068], [2.661, 8.774, 8.794], [3.067, 4.83, 5.338], [4.579, 5.845, 12.18], [8.626, 5.834, 9.033], [4.45, -0.615, 18.611], [6.199, 4.815, 20.772], [2.69, 1.188, 24.373], [6.08, 3.432, 15.15], [4.155, 8.661, 20.297], [7.684, 7.528, 18.804], [7.94, 7.586, 23.946], [2.688, 5.0, 22.851], [0.939, 7.587, 23.949], [0.94, 2.335, 23.948], [7.94, 6.113, 22.558], [2.718, -0.415, 20.688], [0.939, 8.837, 22.364], [1.792, 1.556, 12.792], [0.94, 0.864, 22.559], [6.19, 6.441, 24.372], [0.94, 3.587, 22.366], [9.457, 6.145, 18.843], [9.687, 8.88, 24.32], [9.392, 6.925, 16.753], [2.716, 4.348, 20.568], [9.665, 7.494, 20.432], [9.688, 1.188, 24.372], [8.089, 4.569, 18.418], [4.44, 7.586, 23.95], [7.938, 0.863, 22.558], [5.999, 0.771, 19.096], [6.188, 4.999, 22.85], [2.791, 5.366, 17.043], [5.318, 6.433, 16.438], [3.06, 1.519, 16.969], [6.318, 1.761, 17.425], [2.689, 6.439, 24.375], [7.904, 0.059, 18.99], [6.188, -0.25, 22.848], [9.689, 6.439, 24.374], [6.13, 9.67, 20.668], [10.928, 4.689, 18.446], [4.437, 3.585, 22.367], [9.877, 0.742, 18.617], [7.939, 8.836, 22.363], [8.61, 7.224, 13.446], [4.437, 8.836, 22.365], [6.452, 2.291, 20.304], [2.687, 8.881, 24.323], [2.688, -0.25, 22.849], [0.939, 6.114, 22.559], [9.689, -0.249, 22.847], [6.189, 1.19, 24.373], [6.188, 3.631, 24.325], [9.796, -0.454, 20.651], [9.606, 4.882, 20.694], [7.939, 2.335, 23.949], [4.439, 0.863, 22.56], [4.145, 1.786, 19.675], [4.439, 6.112, 22.562], [7.937, 3.586, 22.365], [2.686, 3.63, 24.326], [7.925, 3.651, 20.234], [9.689, 5.0, 22.85], [8.093, 8.891, 20.214], [1.086, -0.464, 18.664], [3.326, 10.039, 15.008], [2.767, 0.679, 18.723], [4.606, 3.59, 20.318], [9.688, 3.629, 24.322], [9.462, 9.449, 17.321], [10.25, 1.737, 13.251], [6.19, 8.881, 24.322], [0.767, 3.659, 20.08], [0.916, 8.601, 20.215], [4.439, 2.335, 23.95], [1.107, 8.462, 15.992], [2.671, 7.302, 12.101], [5.043, 5.236, 14.364], [0.601, 7.508, 18.411], [1.64, 9.752, 14.78], [4.951, 4.276, 18.365], [4.306, 5.812, 17.764], [4.381, 8.61, 12.792], [1.444, 3.114, 16.502], [2.255, 5.71, 13.98], [10.1, 6.09, 13.94], [7.311, 8.032, 16.499], [9.472, 2.358, 19.94], [6.657, -0.376, 15.623], [4.702, 1.599, 12.853], [7.877, 3.123, 16.483], [2.545, 7.548, 20.509], [7.083, 6.513, 14.486], [4.911, 1.404, 15.519], [1.346, 2.109, 18.981], [9.846, 2.014, 17.102], [8.602, 8.967, 14.421], [9.531, 0.432, 11.949]]}, "notes_on_the_results": {"known_limit": "Where our DFT code holds a lanthanide's 4f shell in the core, it uses pslibrary's PAW files with an added f projector. That projector was set by agreement with VASP, so a repeat in VASP isn't wholly independent. "}, "run_times": ["melt and quench of 2 cells with the learned potential PET-MAD, 64 runs (167 atoms): 3,159 to 6,174 s each on 4 vCPUs (AMD EPYC).", "r²SCAN relaxation in our DFT code, 128 runs (167 atoms): 173 to 892 s each on 16 vCPUs (AMD EPYC, Intel Xeon).", "HSE06 single point in our DFT code, 4 runs (167 atoms): 528 to 905 s each on 16 vCPUs (AMD EPYC)."]}